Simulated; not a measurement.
{"formula": "BaMn2Ge2", "space_group": "I4/mmm", "property": "plasma frequency and Fermi velocity", "method": {"name": "r²SCAN", "program": "The DFT code and BoltzTraP2 26.3.1", "known_error": "In our tests on 28 metals, its plasma frequencies missed the measured ones by 13% in the median and were mostly too high, most of all in the magnets Fe and FeSn, at 1.7 and 2.6 times the measured."}, "notes": ["BoltzTraP2 interpolated the bands from 1183 irreducible k-points. The sums over the Fermi surface are at 300 K, without spin–orbit coupling. The plasma frequency is Drude's, unscreened. All electrons are taken to have one mean free path λ, which isn't calculated. Correlations that make electrons heavier are left out.", "These are the figures of the magnetic order that is given, and can change much with that order.", "The remaining notes are on the crystal's structure and ground state.", "r²SCAN can give a metal moments that are too large, or that the real one lacks, and can choose the wrong order.", "r²SCAN's large moments on Mn made several metals' volumes over 5% too large in our tests."], "caution": "Some of these results are doubtful; see the notes after them.", "values": {"plasma_frequency_eV": 0.88, "rms_fermi_velocity_1e5_m_per_s": 2.01, "resistivity_times_mean_free_path_1e-16_ohm_m2": 136, "lowest_plasma_frequency_eV": 0.76, "highest_plasma_frequency_eV": 0.93, "resistivity_times_mean_free_path_along_best_axis_1e-16_ohm_m2": 121, "resistivity_times_mean_free_path_along_worst_axis_1e-16_ohm_m2": 181}, "structure": {"cell": {"a": 4.472, "c": 10.969}, "sites": [["Ba", "2a", 0, 0, 0], ["Mn", "4d", 0, 0.5, 0.25], ["Ge", "4e", 0, 0, 0.3729]], "relaxed_in": "r²SCAN", "starting_structure": "a calculated one from the Materials Project"}, "ground_state": {"method": "r²SCAN", "program": "dft", "energy_above_hull_meV_per_atom": 0, "magnetic_order": "antiferromagnetic"}, "notes_on_the_results": {"notes": ["The plasma frequency is 0.93 eV in the ab plane and 0.76 along c, with a root mean square of 0.88.", "The resistivity times λ is 121 × 10⁻¹⁶ Ω m² in the ab plane and 181 along c, with a harmonic mean of 136.", "In this method it has few carriers, whose number rests on a slight overlap of the bands, so these figures are only rough."]}, "run_times": {"this_property": ["r²SCAN single point with band energies (5 atoms, 864 k-points, bands at 89 k-points, spin-polarised): 31 s on 4 vCPUs (AMD EPYC).", "r²SCAN single point with band energies, 6 runs (5 atoms, 864 k-points, spin-polarised): from 15 s (bands at 180 k-points) to 37 s (bands at 1,183 k-points) on 16 vCPUs (AMD EPYC), summing to 2.5 min.", "BoltzTraP2, band interpolation and Boltzmann transport, 4 runs (5 atoms, 8 bands): from 4 s (89 irreducible k-points) to 10 s (1,183 irreducible k-points) on 4 vCPUs (Intel Xeon), summing to 23 s.", "Together these used 43 vCPU-minutes."]}}